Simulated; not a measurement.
{"formula": "La2O2(SO4)", "space_group": "C2/c", "property": "self-trapping of a carrier as a small polaron", "of": {"carrier": "electron"}, "method": {"name": "r²SCAN supercell at one k-point, searched from several distortions in PBEsol, with the carrier's self-interaction avoided by taking its energy from an orbital of the distorted, neutral cell and its forces from a run with a twentieth of it, and corrected for the cell's size", "program": "VASP 6.6.1, with our DFT code for the permittivities, and pydefect 0.10.1 for the correction", "known_error": "In 34 cases in oxides and halides, of which only three were free holes, it agreed with measurement on whether a carrier traps itself."}, "notes": ["The remaining notes are on the crystal's structure and ground state.", "The gap in r²SCAN is typically 20 to 30% too narrow, by our tests."], "caution": "Some of these results are doubtful; see the notes after them.", "values": {"trapping_energy_eV": null}, "structure": {"cell": {"a": 14.409, "b": 4.288, "c": 8.389, "beta": 107.05}, "sites": [["La", "8f", 0.1673, 0.0057, 0.0836], ["S", "4e", 0, 0.442, 0.25], ["O", "8f", 0.001, 0.2387, 0.3941], ["O", "8f", 0.0888, 0.3657, 0.7931], ["O", "8f", 0.2473, 0.4869, 0.6236]], "relaxed_in": "r²SCAN", "starting_structure": "a calculated one from the Materials Project"}, "ground_state": {"method": "r²SCAN", "program": "our DFT code", "energy_above_hull_meV_per_atom": 0, "magnetic_order": "none"}, "notes_on_the_results": {"notes": ["The supercell has 72 atoms, and its images lie 9.6 Å apart. In that cell, at one mean-value k-point, away from Γ, VASP relaxed two starting distortions with PBEsol, and then with r²SCAN the lowest that stayed localised. In r²SCAN, at that k-point, the undistorted cell's lowest empty orbital is 96% on La, counting only what lies within spheres about the atoms, which would miss much of it if it is s-like. The electron's level is the energy of the lowest empty orbital of the distorted, neutral cell.", "Self-trapping energy: not settled, since the electron is bound by 0.72 eV on La, whose empty 4f levels r²SCAN puts too low, so neither the site nor the energy can be trusted.", "In the lowest state whose relaxation finished in r²SCAN, the electron traps itself and gains 0.72 eV over a free one at the conduction-band bottom, and its level lies 1.93 eV below that edge. These numbers, and the structure below, are only for information and may be wrong.", "98% of its orbital is on one La. The La's 9 bonds to O, of 2.38 to 3.41 Å, lengthen by between 0.00 and 0.21 Å.", "These energies already include pydefect's correction for the cell's small size, mostly for the ions' polarisation beyond it. It lowers the electron's energy by 0.40 eV and deepens its level by 0.81 eV, but those parts depend on the supercell. The correction uses a high-frequency permittivity of 3.4 to 3.7 by axis, and a static permittivity of 10.3 to 17.3 by axis."]}, "run_times": {"this_property": ["Our DFT code, r²SCAN single point (18 atoms, 36 k-points): 9 s on 4 vCPUs (AMD EPYC).", "Our DFT code, r²SCAN DFPT Γ-point phonons, permittivity and Born charges with their ground state (18 atoms, 36 k-points, further k-points of its own for the field's response): 34 s on 16 vCPUs (AMD EPYC).", "pydefect, finite-size charge corrections, 3 runs: 3 to 4 s each on 4 vCPUs (AMD EPYC), summing to 11 s."]}}